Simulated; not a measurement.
{"fragment": "SiCH3", "formula": "SiCH3", "face": "Ir(111)", "about": "Part of a network of reactions for the thermal atomic layer deposition of Ir on itself. The slab was cut from the crystal at rev-vdW-DF2's lattice (a = 3.859 Å), and is 11.1 Å thick, with its lowest 67% of atoms held. In rev-vdW-DF2's tests of this slab with Cl, CO and an adatom, a finer k-mesh than the energies' moved an energy of adsorption by up to 0.02 eV (1.0%), a wider cell (where the site was the same) by 0.05 eV (2.3%), and more held layers by 0.06 eV (2.9%), where the percentages are of those energies' mean size.", "method": "Plane-wave PAW DFT. rev-vdW-DF2 made the structures and vibrations, from starts that learned potentials proposed, and r²SCAN+rVV10, optB88-vdW and RPBE are single points on those structures. optB88-vdW is close kin to rev-vdW-DF2, so their agreement shows little, and RPBE has no dispersion, so it binds large fragments too weakly. A star marks what is adsorbed. Each fragment is alone in its cell on a clean face, where a film that grows is crowded and rough. Energies are electronic, with no zero-point energy unless they say so. The slab is Ir96, with its lowest 64 atoms held, in a cell of 1.03 nm² by 27.5 Å, with a dipole correction. Its k-mesh is 2×2 shifted for structures and 3×3 shifted for energies, which are extrapolated from a Gaussian smearing of 0.2 eV. Each energy had a search for lower electronic states. rev-vdW-DF2's also tested for a magnet, and the other methods have spin only where it found one. Free molecules and solids were relaxed in rev-vdW-DF2 too, in cells and meshes of their own, and each method has one cutoff for them and the slab. Atoms count as bonded within 1.22 times the sum of their covalent radii plus 0.1 Å, and hollows of different stacking aren't told apart. Wavenumbers are with the slab held still, so by the reduced mass the stretch of a bond to one of its atoms is too low, by up to about half where that atom is much the lighter.", "search": "The learned potential PET-MAD relaxed 40 starts, which were made by docking it at random sites. It then tried 16 changes to the lowest. Another learned potential relaxed 96 more starts. DFT relaxed 2 of the proposed structures.", "known_errors": ["Against 9 binding energies of H, O and small molecules on Ru, Rh and Ir, derived from measurements, the mean absolute error was 0.33 eV (29% of the mean size) in rev-vdW-DF2, 0.49 (43%) in r²SCAN+rVV10, 0.33 (29%) in optB88-vdW and 0.29 (25%) in RPBE. In rev-vdW-DF2, all of them were too strong. RPBE's error is mostly that of NH₃ and two alkanes, which it binds too weakly or not at all. In rev-vdW-DF2, 7 differences between them of over 0.2 eV (0.61 on average) were 25% off, and 100% had the right sign. So rev-vdW-DF2 missed our pass mark (0.2 eV and 25%, with differences under 50% off and 85% right in sign). Trends between faces are barely tested. No measured case had a halogen, a precursor or a large ligand, or was on Mo or a compound.", "A random 75 early fragments were searched again, about three times as hard and from another seed. In rev-vdW-DF2 that found a state over 0.1 eV lower (3% of a mean formation energy) in 6 of them, by at most 0.8 eV. The larger ones among them had had about 50 to 65 starts on PET-MAD, where later ones have 112."], "formation_energy_eV": {"reaction": "CH4(g) + SiH4(g) → SiCH3* + 2.5 H2(g)", "rev-vdW-DF2": -2.12, "r²SCAN+rVV10": -2.36, "optB88-vdW": -2.0, "RPBE": -1.53, "range": "0.83 eV, 41% of their mean size (0.36 eV without RPBE)", "signs": "agree"}, "in_rev-vdW-DF2": {"bonded": "Si to 3 Ir", "bonds_to_the_slab_Å": {"Si5–Ir(s)": [2.34, 2.35, 2.35]}, "own_bonds_Å": {"C1–H2": 1.1, "C1–H3": 1.1, "C1–H4": 1.1, "C1–Si5": 1.86}, "bader_charge_e": 1.26, "bader_charges_e": {"C1": -0.74, "H2": 0.05, "H3": 0.05, "H4": 0.05, "Si5": 1.86}, "work_function_eV": {"clean": 5.75, "with_it": 5.03}, "d_band_centre_of_the_bonded_atoms_when_clean_eV": -2.13, "largest_move_of_a_slab_atom_Å": 0.12, "wavenumbers_cm-1": "98 100 104 230 235 315 732 733 734 1214 1387 1388 2947 3033 3034", "poses_and_their_eV_above_it_on_the_structures_mesh": [["Si to 3 Ir", 0.0], ["Si to 3 Ir", 0.09]], "structure_Å": "C1 0.00 0.00 3.59; H2 0.01 -1.04 3.96; H3 -0.90 0.51 3.96; H4 0.89 0.52 3.96; Si5 0.00 0.00 1.73; Ir(s) -1.44 -0.82 0.07; Ir(s) 1.44 -0.83 0.07; Ir(s) -0.01 1.66 0.07"}, "run_times": ["a search for a fragment's poses with the learned potential PET-MAD (101 atoms): 212 s on 16 vCPUs (AMD EPYC).", "relaxations with a learned potential, and not DFT (101 atoms): 17 s on one shared H100.", "rev-vdW-DF2 relaxation of a slab, 3 runs (96 to 101 atoms): 58 to 148 s each on 16 vCPUs (AMD EPYC).", "rev-vdW-DF2 single point on a slab, with a search for lower electronic states, 3 runs (96 to 101 atoms): 30 to 639 s each on 16 vCPUs (AMD EPYC).", "r²SCAN+rVV10 single point on a slab, with a search for lower electronic states, 2 runs (96 to 101 atoms): 206 to 297 s each on 16 vCPUs (AMD EPYC).", "optB88-vdW single point on a slab, with a search for lower electronic states, 2 runs (96 to 101 atoms): 52 to 154 s each on 16 vCPUs (AMD EPYC, Intel Xeon).", "RPBE single point on a slab, with a search for lower electronic states, 2 runs (96 to 101 atoms): 39 to 98 s each on 16 vCPUs (AMD EPYC).", "rev-vdW-DF2 force constants of an adsorbate by finite differences in the DFT code (101 atoms): 1,648 s on 16 vCPUs (Intel Xeon)."]}